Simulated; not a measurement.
{"formula": "Ba2Pt2Ag", "space_group": "Immm", "property": "Bader charges", "method": {"name": "r²SCAN, with Bader's analysis of the density", "program": "our DFT code", "known_error": "In our tests on over 100 crystals, our DFT code's and VASP's mean charges of an element differed by 0.01 e in the median, and by about 0.3 e at most, in perchlorates, where our DFT code's match a calculation with all the electrons."}, "notes": ["A Bader charge is not an oxidation state: in a salt it's usually smaller, and in an alloy it also counts how the atoms share the space.", "Our own script averages the atoms' charges, and gives any maximum of the density on a bond between two like atoms of a non-metal or metalloid to those atoms.", "Electrons between the atoms, as in an electride, count as an atom's unless the density has a maximum there.", "The values leave out spin–orbit coupling."], "structure": {"cell": {"a": 4.844, "b": 5.736, "c": 9.483}, "sites": [["Ba", "4i", 0, 0, 0.3059], ["Pt", "4g", 0, 0.2531, 0], ["Ag", "2b", 0, 0.5, 0.5]], "relaxed_in": "r²SCAN", "starting_structure": "a calculated one from the Alexandria database"}, "values": {"mean_charges_e": {"Ba": 1.23, "Pt": -1.06, "Ag": -0.32}, "mean_basin_volumes_Å3": {"Ba": 26.1, "Pt": 27.5, "Ag": 24.4}}, "ground_state": {"method": "r²SCAN", "program": "our DFT code", "energy_above_hull_meV_per_atom": 28, "magnetic_order": "none"}, "run_times": {"this_property": ["Our DFT code, r²SCAN single point with Bader charges (5 atoms, 720 k-points): 18 s on 4 vCPUs (AMD EPYC)."]}}